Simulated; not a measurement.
{"formula": "Ti4NiBi2", "space_group": "I4/mcm", "property": "magnetic ground state among collinear orders", "method": {"name": "r²SCAN", "program": "dft", "known_error": "On metals with no moment on V to Ni or in an f shell in our tests, it told rightly whether a magnet has a net moment or is an antiferromagnet in 4 of 7, gave moments to 7 of 18 that have no magnetic order, and made weak magnets' moments several times too large. Its competing phases and elements may have used one too. Put on one zero, their energies agreed within 0.13 meV per atom in nine of ten, but about one magnetic run in fifty ended in another state."}, "notes": ["The moments are spins alone, and a site's is that within a sphere whose radius is about 0.4 of its atom's shortest bond.", "The values with spin–orbit coupling rest on a further run, with no atom moved and the spins started along c. All the others leave it out."], "caution": "Some of these results are doubtful; see the notes after them.", "structure": {"cell": {"a": 10.661, "c": 4.785}, "sites": [["Ti", "16k", 0.0829, 0.1955, 0], ["Ni", "4a", 0, 0, 0.25], ["Bi", "8h", 0.1408, 0.6408, 0]], "relaxed_in": "r²SCAN", "starting_structure": "a calculated one from the Materials Project"}, "values": {"magnetic_order": "antiferromagnetic", "kind_of_order_is_decided_in_this_method": true, "net_moment_μB_per_formula_unit": 0.0, "site_moments_μB": {"Ti": [0.5, -0.5]}, "with_spin_orbit": {"sizes_of_spin_moments_μB": {"Ti": 0.5}}, "without_it_on_the_same_k_points": {"sizes_of_spin_moments_μB": {"Ti": 0.5}}, "list_of_orders": [{"order": "parallel spins (0.7 μB on Ti and 0.3 μB on Ni)", "energy_meV_per_magnetic_atom": 0}, {"order": "spins opposed in none of the Ti–Ti pairs at 2.98 Å, all at 3.02 Å and none at 3.33 Å", "energy_meV_per_magnetic_atom": 2.0}, {"order": "the ground state's order (spins opposed in all of the Ti–Ti pairs at 2.98 Å, none at 3.02 Å and all at 3.33 Å)", "energy_meV_per_magnetic_atom": 6.4}, {"order": "spins opposed in all of the Ti–Ti pairs at 2.98 Å, none at 3.02 Å and none at 3.33 Å", "energy_meV_per_magnetic_atom": 10.1}]}, "ground_state": {"method": "r²SCAN", "program": "dft", "energy_above_hull_meV_per_atom": 0}, "notes_on_the_results": {"notes": ["By their coarse meshes of k-points, the list's energies can be several meV off.", "Spins are parallel out to 2.93 Å, and opposed in all of the Ti–Ti pairs at 2.97 Å and in all at 3.20 Å. DFT often gives a metal weak moments that the real one lacks, so this one's may not be real.", "This is the lowest state found from 13 collinear starts. The list's distances and energies, per Ti, are from rougher runs with fewer k-points, on the structure relaxed from parallel spins. With the two compared states relaxed and with the full k-points, this state lies 13.2 meV per Ti below parallel spins. The list leaves out further states, from +20 up.", "This order ends lower than in the list, after a relaxation that strains the crystal by up to 2.9%."]}}